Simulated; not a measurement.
{"formula": "ZrZnGa", "space_group": "P-6m2", "property": "relaxed structure and formation energy", "method": {"name": "r²SCAN", "program": "dft", "known_error": "On alloys and other crystals with few anions or none in our tests, it missed measured formation enthalpies by 0.05 eV per atom and volumes by 1.5% on average. Its competing phases and elements may have used any of our builds. Put on one zero, their energies agreed within 0.13 meV per atom in nine of ten, but about one magnetic run in fifty ended in another state."}, "notes": ["A learned potential took the relaxation's first steps, and DFT finished it. No distortion of lower symmetry was looked for, except any that an order of spins or orbitals brings, so the crystal may be unstable against one.", "The hull is built from a list of measured and predicted phases of these elements, in the same method. Most of those were relaxed by a learned potential and then loosely by DFT, which in a few left the potential's cell as it was.", "In our tests the cohesive energies of 22 transition metals missed by 0.4 eV per atom on average, and a compound carries its elements' errors in proportion.", "The states at the Fermi level are averaged over about 0.1 eV.", "The formation energy is relative to ω-Zr (lower in r²SCAN than its usual form), hcp Zn and α-Ga."], "structure": {"cell": {"a": 4.254, "c": 3.266}, "sites": [["Zr", "1a", 0, 0, 0], ["Zn", "1d", "1/3", "2/3", 0.5], ["Ga", "1f", "2/3", "1/3", 0.5]], "relaxed_in": "r²SCAN", "before_relaxation": {"source": "a calculated one from the Alexandria database", "space_group": "P-6m2", "cell": {"a": 4.301, "c": 3.267}, "sites": [["Zr", "1a", 0, 0, 0], ["Zn", "1d", "1/3", "2/3", 0.5], ["Ga", "1f", "2/3", "1/3", 0.5]]}}, "values": {"formation_energy_eV_per_atom": -0.55, "energy_above_hull_meV_per_atom": 11, "cohesive_energy_eV_per_atom": 3.88, "band_gap_eV": 0.0, "states_at_fermi_level_per_eV_per_atom": 0.36, "unenhanced_sommerfeld_coefficient_mJ_per_K2_per_mol_of_atoms": 0.85, "density_g_per_cm3": 7.34, "volume_Å3_per_atom": 17.06, "magnetic_order": "none", "dimensions_of_bonding": 3, "is_polar": false, "nearest_neighbours_Å": {"Zn–Ga": 2.46, "Zr–Zn": 2.95}, "neighbours": {"Zr": "6 Zn at 2.95 Å, 6 Ga at 2.95 Å and 2 Zr at 3.27 Å", "Zn": "3 Ga at 2.46 Å and 6 Zr at 2.95 Å", "Ga": "3 Zn at 2.46 Å and 6 Zr at 2.95 Å"}, "shortest_distances_of_other_pairs_Å": {"Zn–Zn": 3.27, "Ga–Ga": 3.27}, "lowest_mixture_of_other_formulas": [{"formula": "ZrZn2Ga", "space_group": "P4/mmm", "share_of_atoms": 0.667, "formation_energy_eV_per_atom": -0.467, "structure_is_by_analogy": true}, {"formula": "ZrGa", "space_group": "I4_1/amd", "share_of_atoms": 0.333, "formation_energy_eV_per_atom": -0.724, "structure_is_from": "the Materials Project"}], "energy_above_that_mixture_meV_per_atom": 3}, "notes_on_the_results": {"notes": ["The crystal lies 11 meV per atom above another structure of this formula, one built by analogy with a form of NpZnGa, in space group Pnma. That structure has a formation energy of −0.561 eV per atom and 17.0 Å³ per atom, and is listed with 12 atoms in its primitive cell. On its own mesh of k-points, that structure's gap is zero in r²SCAN.", "No lower state came from starting with parallel spins."]}, "run_times": {"relaxation_and_ground_state": ["The learned potential PET-MAD, first guess at the structure, which DFT may not use (3 atoms): 10 s on 4 vCPUs (Intel Xeon).", "r²SCAN single point, 4 runs (3 atoms): from 6 s (189 k-points, spin-polarised) to 7 s (704 k-points, spin-polarised, light settings) on 4 vCPUs (AMD EPYC), summing to 26 s.", "r²SCAN relaxation (3 atoms, 891 k-points, 6 steps): 10 s on 4 vCPUs (AMD EPYC).", "r²SCAN relaxation (3 atoms, 5,120 k-points, 5 steps): 10 s on 16 vCPUs (AMD EPYC).", "r²SCAN single point with band energies (3 atoms, 972 k-points, bands at 338 k-points): 11 s on 4 vCPUs (AMD EPYC).", "Together these used 6.5 vCPU-minutes."]}}